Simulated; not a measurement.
{"formula": "Tl5Hg2I4Br5", "space_group": "I4/mcm", "property": "spin–orbit splittings at the band edges", "method": {"name": "r²SCAN with spin–orbit coupling", "program": "dft", "known_error": "In our tests on 11 semiconductors with no atom heavier than tellurium, r²SCAN's split-off energies were typically 5% under the measured ones (in Carrier and Wei, arXiv:cond-mat/0403409), while its gaps are usually too narrow, and its spin splittings have had only one test against measurement (Sakano et al., arXiv:1205.3005)."}, "notes": ["The bands, and so the gap, were made self-consistent with spin–orbit coupling, with no atom moved.", "The crystal has an inversion, which with time reversal keeps every level twofold, so no band's spins are split.", "Coordinates of k are in the reciprocal axes of the conventional cell.", "The remaining notes are on the crystal's structure and ground state.", "Without spin–orbit coupling, the gap in r²SCAN+rVV10 of a halide of Tl or Pb is typically about 10% too narrow.", "With spin–orbit coupling a gap in r²SCAN+rVV10 is usually too narrow, so it needn't be nearer the real one than the gap without."], "caution": "The crystal's structure or ground state is in some doubt; see the notes after the results.", "values": {"r²SCAN_gap_without_the_coupling_eV": 2.34, "r²SCAN_gap_with_the_coupling_eV": 2.18, "valence_top_at": "Γ", "conduction_bottom_at": "near k = (0.42, 0.42, 1)", "valence_spin_splitting_meV": 0, "valence_spin_splitting_coefficient_α_eV_Å": 0, "conduction_spin_splitting_meV": 0, "conduction_spin_splitting_coefficient_α_eV_Å": 0}, "structure": {"cell": {"a": 8.524, "c": 30.334}, "sites": [["Tl", "4a", 0, 0, 0.25], ["Tl", "8f", 0, 0, 0.1084], ["Tl", "8h", 0.148, 0.648, 0], ["Hg", "8g", 0, 0.5, 0.1408], ["I", "16l", 0.1927, 0.6927, 0.1891], ["Br", "4c", 0, 0, 0], ["Br", "16l", 0.1583, 0.6583, 0.425]], "relaxed_in": "r²SCAN+rVV10", "starting_structure": "a measured one from the Crystallography Open Database"}, "ground_state": {"method": "r²SCAN+rVV10", "program": "dft", "energy_above_hull_meV_per_atom": 0, "magnetic_order": "none"}, "notes_on_the_results": {"notes": ["Without the coupling, neither edge is a threefold level that lies clear of the other bands, so no split-off energy is given.", "The remaining notes are on the crystal's structure and ground state.", "The ground state's band edges weren't searched for again with spin–orbit coupling, so its gap with that may be too wide."]}, "run_times": {"this_property": ["r²SCAN single point (32 atoms, 9 k-points): 19 s on 4 vCPUs (Intel Xeon).", "r²SCAN single point (32 atoms, 36 k-points): 16 s on 16 vCPUs (AMD EPYC).", "r²SCAN single point with band energies, 3 runs (32 atoms, 9 k-points): from 16 s (bands at 10 k-points) to 31 s (bands at 32 k-points) on 16 vCPUs (AMD EPYC), summing to 70 s.", "r²SCAN+SOC single point with band energies (32 atoms, 9 k-points, with a search for the band edges over many further k-points): 40 s on 16 vCPUs (AMD EPYC).", "Together these used 35 vCPU-minutes."]}}